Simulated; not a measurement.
{"formula": "BaScF5", "space_group": "Immm", "property": "phonon spectrum", "method": {"name": "harmonic phonons by finite displacements in r²SCAN", "program": "Our DFT code for the forces and phonopy 4.13 for the interpolation, with our own scripts for the force constants and sums", "known_error": "In our tests of r²SCAN, 11 of 136 crystals with a measured structure had an imaginary mode, and in 7 crystals whose lowest mode was at 20i to 73i cm⁻¹, VASP's lay within 9 cm⁻¹ of it."}, "notes": ["The force constants are from frozen waves at 12 distinct wavevectors, on a superlattice that is at least 16 Å across.", "The LO–TO splitting is from Born charges and ε∞ found by perturbation theory in our DFT code with r²SCAN.", "The optical frequencies at Γ are without the shift of the longitudinal modes.", "The zone's boundary is listed only where a wave doubles the cell.", "The dispersion's lines are in the reciprocal axes of the conventional cell, and run from Γ up to the wave that doubles the primitive cell. A point with * is interpolated, which is least sure for the lowest branches, and can make a real mode imaginary. At ζ = 0 the longitudinal modes have their shift for that direction.", "A negative frequency is an imaginary one.", "Wavevectors q are in the reciprocal axes of the conventional cell.", "The remaining notes are on the crystal's structure and ground state.", "The gap of a halide in r²SCAN is typically 25 to 35% too narrow, by our tests."], "caution": "Some of these results are doubtful; see the notes after them.", "structure": {"cell": {"a": 4.168, "b": 7.228, "c": 9.025}, "sites": [["Ba", "2a", 0, 0, 0], ["Sc", "2c", 0.5, 0.5, 0], ["F", "2d", 0.5, 0, 0.5], ["F", "4h", 0, 0.2807, 0.5], ["F", "4i", 0, 0, 0.2812]], "relaxed_in": "r²SCAN", "starting_structure": "a calculated one from the Alexandria database"}, "values": {"has_imaginary_modes": true, "most_imaginary_frequency_cm-1": -58, "most_imaginary_at": "q = (1/2, 0, 0)", "highest_frequency_cm-1": 633, "optical_frequencies_at_gamma_cm-1": [22, 64, 84, 102, 131, 138, 146, 157, 220, 238, 249, 265, 271, 391, 404, 428, 488, 527], "highest_longitudinal_frequency_at_gamma_cm-1": 633, "frequencies_at_zone_boundary_cm-1": {"q = (1/2, 0, 1/2)": [-58, 29, 52, 94, 107, 110, 137, 138, 149, 202, 228, 232, 240, 260, 264, 377, 382, 412, 435, 524, 547], "q = (0, 0, 1)": [-8, 25, 41, 56, 68, 89, 114, 126, 129, 148, 158, 194, 239, 249, 280, 292, 391, 432, 455, 514, 537], "q = (1/2, 1/2, 0)": [37, 40, 41, 63, 79, 117, 120, 125, 128, 204, 226, 235, 244, 247, 299, 370, 380, 437, 443, 487, 550], "q = (0, 1/2, 1/2)": [39, 59, 60, 87, 98, 106, 122, 124, 125, 141, 154, 216, 242, 245, 262, 278, 388, 391, 466, 523, 596]}, "dispersion_cm-1": {"(ζ, 0, 0)": {"ζ = 0": [0, 0, 0, 22, 79, 84, 102, 131, 138, 156, 157, 220, 249, 265, 271, 309, 404, 428, 487, 505, 527], "ζ = 1/4*": [19, 21, 24, 76, 87, 100, 116, 118, 138, 200, 214, 229, 241, 261, 262, 321, 395, 429, 471, 485, 551], "ζ = 1/2": [-58, 35, 36, 59, 90, 117, 137, 137, 152, 203, 227, 230, 250, 260, 262, 377, 382, 435, 440, 488, 550], "ζ = 3/4*": [21, 27, 50, 88, 94, 97, 111, 116, 135, 192, 196, 226, 243, 269, 280, 297, 395, 434, 447, 502, 552], "ζ = 1": [-8, 25, 41, 56, 68, 89, 114, 126, 129, 148, 158, 194, 239, 249, 280, 292, 391, 432, 455, 514, 537]}, "(0, ζ, 0)": {"ζ = 0": [0, 0, 0, 22, 64, 101, 131, 138, 146, 147, 157, 220, 238, 249, 265, 271, 391, 404, 487, 527, 556], "ζ = 1/4*": [15, 30, 32, 52, 63, 102, 130, 136, 141, 143, 157, 216, 240, 247, 262, 275, 392, 402, 491, 525, 556], "ζ = 1/2": [28, 43, 54, 60, 89, 101, 121, 128, 132, 140, 157, 208, 242, 245, 266, 283, 391, 397, 500, 518, 549], "ζ = 3/4*": [32, 38, 52, 66, 67, 96, 112, 127, 130, 145, 158, 199, 240, 247, 277, 289, 391, 405, 493, 509, 538], "ζ = 1": [-8, 25, 41, 56, 68, 89, 114, 126, 129, 148, 158, 194, 239, 249, 280, 292, 391, 432, 455, 514, 537]}, "(0, 0, ζ)": {"ζ = 0": [0, 0, 0, 22, 64, 84, 102, 131, 146, 155, 181, 220, 238, 249, 265, 271, 391, 404, 428, 527, 633], "ζ = 1/4*": [6, 12, 26, 64, 66, 86, 104, 128, 147, 155, 172, 216, 238, 249, 268, 271, 391, 405, 428, 524, 627], "ζ = 1/2": [8, 20, 37, 69, 88, 106, 109, 125, 138, 148, 158, 206, 238, 249, 273, 278, 391, 414, 430, 518, 604], "ζ = 3/4*": [-2, 24, 50, 69, 83, 89, 113, 125, 125, 148, 159, 198, 239, 249, 278, 289, 391, 431, 437, 512, 566], "ζ = 1": [-8, 25, 41, 56, 68, 89, 114, 126, 129, 148, 158, 194, 239, 249, 280, 292, 391, 432, 455, 514, 537]}}, "density_of_states": {"bin_width_cm-1": 40, "percent_of_modes": [6, 11, 15, 10, 4, 10, 13, 3, 1, 6, 6, 3, 3, 6, 1, 0], "percent_imaginary": 1.1}, "mean_frequency_cm-1": null, "zero_point_energy_meV_per_atom": null, "vibrational_entropy_J_per_K_mol_atoms": null, "isochoric_heat_capacity_J_per_K_mol_atoms": null}, "ground_state": {"method": "r²SCAN", "program": "our DFT code", "energy_above_hull_meV_per_atom": 84, "magnetic_order": "none"}, "notes_on_the_results": {"notes": ["There are imaginary modes at 3 of the 12 wavevectors that were calculated. The lowest calculated mode is 58i cm⁻¹ at q = (1/2, 0, 0). It has 62% of its kinetic energy on Ba and 38% on F, and moves the atoms mostly along b. F moves furthest. So the crystal would distort at 0 K, unless zero-point motion prevents it. Heat can make such a structure stable, which harmonic phonons can't show.", "The sums over the modes don't count as values, since they need every mode to be real. With every imaginary mode, which is 1.1% of all, taken as a real one of the same size, the sums over the zone give a mean frequency of 229 cm⁻¹, a zero-point energy of 42.5 meV per atom, and at 298 K an entropy of 31.5 and a heat capacity of 21.9 J/(K·mol of atoms).", "The remaining notes are on the crystal's structure and ground state.", "Another structure of this formula, one built by analogy with a form of BaYF₅, in space group C2/c, lies 52 meV per atom below the crystal."]}, "run_times": {"this_property": ["Our DFT code, r²SCAN single point, 39 runs: from 10 s (7 atoms, 128 k-points) to 39 s (14 atoms, 64 k-points) on 4 vCPUs (Intel Xeon), summing to 18 min.", "Our DFT code, r²SCAN single point, 40 runs (28 atoms, 32 k-points): 9 to 30 s each on 16 vCPUs, summing to 12 min.", "Our DFT code, r²SCAN DFPT permittivity and Born charges with their ground state (7 atoms, 80 k-points, further k-points of its own for the field's response): 14 s on 4 vCPUs (Intel Xeon).", "phonopy, phonon spectrum and thermal properties from given force constants (7 atoms): 2 s on 4 vCPUs (Intel Xeon).", "phonopy, phonon density of states from given force constants (7 atoms): 2 s on 4 vCPUs (Intel Xeon).", "phonopy, phonon dispersion from given force constants (7 atoms): 1 s on 4 vCPUs (Intel Xeon).", "Together these used 4.5 vCPU-hours."]}}